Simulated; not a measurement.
{"formula": "SrLa2RhO6", "space_group": "P2_1/c", "property": "surface energy and band edges", "of": {"face": "(0 1 0)", "termination": "O, with O at 0.28 Å and LaO at 0.98 Å beneath it as cut"}, "method": {"name": "r²SCAN on a slab, with HSE06 for the band edges that are marked so", "program": "dft", "known_error": "Magnets with a gap are untested, and on ten faces of other crystals ionisation energies were on average 0.8 eV too low in r²SCAN and 0.4 eV off in HSE06, and up to 1.7 and 1.1 too low."}, "notes": ["The slab was started in the crystal's magnetic order, and no other was tried at the face.", "The moments are sizes, for each element's outermost atoms, however deep those lie. Each is within a sphere whose radius is about 0.4 of its atom's shortest bond, so a change in that bond at the face changes the value by that alone.", "The cut breaks 12.7 La–O (2.48 to 2.77 Å), 4.2 Rh–O (2.07 Å) and 4.2 Sr–O (2.39 Å) bonds per nm², for the two new faces together.", "The slab's atoms weren't shaken in DFT, so any distortion that orders the orbitals at the face may have been missed. In our tests with a U on six faces whose ions have a choice of orbitals, shaking lowered two surface energies, by 12 and 23%.", "The slab is bare and stoichiometric. A learned potential (PET-OMat) chose its cut and starting positions, from which r²SCAN relaxed it, with its middle held. A reconstruction may have been missed.", "The remaining notes are on the crystal's structure and ground state.", "r²SCAN can choose the wrong magnetic order, or give one to a crystal that really has none."], "caution": "The crystal's structure or ground state is in some doubt; see the notes after the results.", "values": {"surface_energy_J_per_m2": 0.99, "ionisation_energy_eV": 4.18, "electron_affinity_eV": 3.93, "ionisation_energy_hse06_eV": 5.18, "electron_affinity_hse06_eV": 3.46, "gap_at_face_eV": 0.25, "tensile_surface_stress_averaged_over_directions_N_per_m": 0.4, "outer_atoms_move_out_from_slab_middle_A": {"O": -0.45}, "moment_within_spheres_of_topmost_atoms_μB": {"Rh": 0.51}, "their_moment_within_spheres_in_the_crystal_μB": {"Rh": 0.55}}, "structure": {"cell": {"a": 5.721, "b": 6.115, "c": 10.143, "beta": 125.21}, "sites": [["La", "4e", 0.2246, 0.0587, 0.7463], ["Sr", "2a", 0, 0, 0], ["Rh", "2d", 0.5, 0, 0.5], ["O", "4e", 0.1647, 0.1755, 0.4465], ["O", "4e", 0.2498, 0.721, 0.4193], ["O", "4e", 0.4077, 0.0632, 0.2809]], "relaxed_in": "r²SCAN", "starting_structure": "a guess, made by putting other elements into a known structure and scaling its cell", "slab": {"atoms": 60, "thickness_A": 18.3, "surface_cell": {"a": 5.72, "b": 8.29, "gamma": 89.1}}}, "ground_state": {"method": "r²SCAN", "program": "dft", "energy_above_hull_meV_per_atom": 68, "magnetic_order": "ferromagnetic"}, "notes_on_the_results": {"notes": ["The remaining notes are on the crystal's structure and ground state.", "The crystal's relaxation moved far from the starting structure.", "Without a U, the gap in r²SCAN of a compound with moments on an open d shell can be several times too narrow.", "The ground state leaves out spin–orbit coupling, which is strong on Rh, and can change or remove the moments, and with them the order and any gap."]}, "run_times": {"this_property": ["The learned potential PET-OMat, first guess at the structure, which DFT may not use (20 atoms): 14 s on 4 vCPUs (AMD EPYC).", "The learned potential PET-OMat, screening and relaxations of candidate slabs, 3 runs (at most 96 atoms): from 2.0 min (1 face) to 9.3 min (14 faces) on 16 vCPUs (AMD EPYC), summing to 15 min.", "r²SCAN relaxation in a fixed cell, 9 runs (spin-polarised, cell with vacuum): from 76 s (40 atoms, 12 k-points, 6 steps) to 13 min (60 atoms, 42 k-points, 7 steps) on 16 vCPUs (Intel Xeon), summing to 49 min.", "r²SCAN relaxation in a fixed cell (120 atoms, 21 k-points, spin-polarised, cell with vacuum, 10 steps): 27 min on 32 vCPUs (Intel Xeon).", "r²SCAN single point, 19 runs (spin-polarised): from 18 s (20 atoms, 5×5×5 k-mesh) to 30 min (60 atoms, 90 k-points, cell with vacuum) on 16 vCPUs (Intel Xeon), summing to 2.1 h.", "r²SCAN single point, 2 runs (120 atoms, 50 k-points, spin-polarised, cell with vacuum): 22 min each on 32 vCPUs (Intel Xeon).", "r²SCAN single point with band energies, 4 runs (spin-polarised): from 20 s (20 atoms, 64 k-points, bands at 1 k-point) to 25 min (60 atoms, 90 k-points, bands at 29 k-points, cell with vacuum) on 16 vCPUs (Intel Xeon), summing to 35 min.", "r²SCAN single point with band energies (20 atoms, 30 k-points, bands at 1 k-point, spin-polarised): 35 s on 4 vCPUs (Intel Xeon).", "r²SCAN single point with band energies (120 atoms, 50 k-points, bands at 22 k-points, spin-polarised, cell with vacuum): 26 min on 32 vCPUs (Intel Xeon).", "HSE06 single point with band energies (20 atoms, 30 k-points, bands at 4 k-points, spin-polarised): 1.9 min on 16 vCPUs (Intel Xeon).", "HSE06 single point, 3 runs (40 atoms, spin-polarised, cell with vacuum): from 6.0 min (6 k-points) to 9.8 min (16 k-points) on 16 vCPUs (Intel Xeon), summing to 23 min.", "Together these used 119 vCPU-hours.", "These runs were for 4 cuts of its faces together."]}}